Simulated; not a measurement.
{"formula": "C4H6NiO6", "space_group": "P2_1/c", "property": "orbital make-up of the electronic states", "method": {"name": "r²SCAN+U+rVV10 (U = 2.4 eV on Ni), with Löwdin's projections of the states", "program": "our DFT code", "known_error": "In our tests on eleven compounds of Cr to Ni, VASP's U, which acts on other orbitals than our DFT code's, gave the d states 1 to 9 points more of the valence edge, in one made the lowest empty state another band's, and moved the d states' centre up by up to 0.4 eV and the anion's p down by up to 0.6 in the five where those were compared, while another choice of orbitals often changes a share by 10 to 60% of itself."}, "notes": ["Our DFT code projects the states on free atoms' orbitals, made orthogonal by Löwdin's method, and our own script averages over energy, so counts and shares are approximate.", "A shell's centre is the mean energy of the middle 80% of its filled states, over all its element's atoms, and its marks are the means around their 10% and 90% points. Its count includes its share of the bonds, so a formally empty shell has one too.", "What a shell has below the lowest energy that is counted, as in the 2s bands of N, O and F, is left out, so its count can be short.", "Energies are from the valence-band top, and states are counted down to −12 eV. A shell may have gaps between its marks, so its centre is a mean and needn't be a level. Weight in a distant band can pull a mark far out, and the centre too.", "The U lowers the filled states of the shell that it acts on and raises the empty ones, so these figures depend on its size.", "The shares of the highest filled and the lowest empty state are means over any states that are degenerate with them. Those within 0.3 eV can differ, since a flatter band nearby can outweigh that state.", "The rest of the states lies in shells that aren't named, such as most elements' outer s, or in no orbital, as between the atoms. Most metals' empty p shells aren't projected on, so their neighbours' counts and shares take in part of that weight.", "The remaining notes are on the crystal's structure and ground state.", "In our tests on oxides of divalent Mn or Ni, the gap in r²SCAN with a U was mostly too narrow, by up to 1.8 eV.", "r²SCAN+U+rVV10 can choose the wrong magnetic order, or give one to a crystal that really has none."], "values": {"filled_shells": {"Ni 3d": {"electrons_per_atom": 8.2, "centre_eV": -2.16, "lower_mark_eV": -4.9, "upper_mark_eV": -0.6}, "H 1s": {"electrons_per_atom": 0.5, "centre_eV": -5.37, "lower_mark_eV": -8.3, "upper_mark_eV": -1.5}, "C 2p": {"electrons_per_atom": 2.2, "centre_eV": -5.63, "lower_mark_eV": -7.8, "upper_mark_eV": -1.8}, "O 2p": {"electrons_per_atom": 4.7, "centre_eV": -3.74, "lower_mark_eV": -7.8, "upper_mark_eV": -0.9}}, "shares_within_0.3_eV_of_the_valence_band_top_percent": {"O 2p": 67, "Ni 3d": 25, "C 2p": 4, "H 1s": 1, "the rest": 3}, "shares_within_0.3_eV_of_the_conduction_band_bottom_percent": {"Ni 3d": 75, "O 2p": 11, "C 2p": 8, "H 1s": 1, "the rest": 4}, "shares_of_the_highest_filled_state_percent": {"O 2p": 70, "Ni 3d": 21, "C 2p": 5, "H 1s": 1, "the rest": 3}, "shares_of_the_lowest_empty_state_percent": {"Ni 3d": 73, "C 2p": 10, "O 2p": 10, "H 1s": 2, "the rest": 5}}, "structure": {"cell": {"a": 4.978, "b": 6.894, "c": 8.951, "beta": 108.45}, "sites": [["Ni", "2a", 0, 0, 0], ["H", "4e", 0.2088, 0, 0.4163], ["H", "4e", 0.3472, 0.1851, 0.3234], ["H", "4e", 0.4695, 0.198, 0.0668], ["C", "4e", 0.0985, 0.7026, 0.2162], ["C", "4e", 0.1988, 0.1548, 0.3879], ["O", "4e", 0.1984, 0.617, 0.3473], ["O", "4e", 0.239, 0.6739, 0.6691], ["O", "4e", 0.265, 0.2332, 0.0289]], "relaxed_in": "r²SCAN+U+rVV10 (U = 2.4 eV on Ni)", "starting_structure": "a measured one from the Crystallography Open Database"}, "ground_state": {"method": "r²SCAN+U+rVV10", "program": "our DFT code", "energy_above_hull_meV_per_atom": 146, "magnetic_order": "antiferromagnetic"}, "notes_on_the_results": {"notes": ["The remaining notes are on the crystal's structure and ground state.", "Its volume ends 10% smaller and its cell's b ends 10% shorter than in the measured structure from which it began. The calculation leaves out thermal and zero-point expansion."]}, "run_times": {"this_property": ["Our DFT code, r²SCAN+U+rVV10 single point with density of states (34 atoms, 60 k-points, 672-point k-mesh for the density of states, spin-polarised): 2.1 min on 16 vCPUs (AMD EPYC)."]}}